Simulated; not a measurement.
{"formula": "MgTi5Co4", "space_group": "P4/mmm", "property": "relaxed structure and formation energy", "method": {"name": "r²SCAN", "program": "dft", "known_error": "On magnetic metals in our tests, it missed measured formation enthalpies by 0.08 eV per atom and volumes by 2% on average. Its competing phases and elements may have used any of our builds. Put on one zero, their energies agreed within 0.13 meV per atom in nine of ten, but about one magnetic run in fifty ended in another state."}, "notes": ["A learned potential took the relaxation's first steps, and DFT finished it. No distortion of lower symmetry was looked for, except any that an order of spins or orbitals brings, so the crystal may be unstable against one.", "The hull is built from a list of measured and predicted phases of these elements, in the same method. Most of those were relaxed by a learned potential and then loosely by DFT, which in a few left the potential's cell as it was.", "In our tests the cohesive energies of 22 transition metals missed by 0.4 eV per atom on average, and a compound carries its elements' errors in proportion.", "The states at the Fermi level are averaged over about 0.1 eV.", "A label such as Ti1 counts that element's sites, in the structure's order.", "The formation energy is relative to hcp Mg, ω-Ti (lower in r²SCAN than its usual form) and ferromagnetic fcc Co (lower in r²SCAN than its usual form).", "Our list of phases has no other structure of this formula, so none was compared.", "r²SCAN puts the magnetic metals Cr, Fe and Co too low in energy beside many of their compounds, so one that has been made can seem unstable, most of all where that element is among its competing phases. In our tests, the formation energies of CoSb, Co₂P, Zr₂Co, HfCo₂, FeGe, FeSi and Cr₃Si lay about 0.1 to 0.2 eV per atom above measured ones, but those of Pt's alloys with Cr or Fe (CrPt₃, FePt, FePt₃ and Fe₃Pt) lay about as far below.", "r²SCAN can give a metal moments that are too large, or that the real one lacks, and can choose the wrong order."], "caution": "Some of these results are doubtful; see the notes after them.", "structure": {"cell": {"a": 2.98, "c": 16.439}, "sites": [["Mg", "1a", 0, 0, 0], ["Ti", "1d", 0.5, 0.5, 0.5], ["Ti", "2h", 0.5, 0.5, 0.1358], ["Ti", "2h", 0.5, 0.5, 0.318], ["Co", "2g", 0, 0, 0.2291], ["Co", "2g", 0, 0, 0.4092]], "relaxed_in": "r²SCAN", "before_relaxation": {"source": "a calculated one from the Alexandria database", "space_group": "P4/mmm", "cell": {"a": 2.927, "c": 16.898}, "sites": [["Mg", "1a", 0, 0, 0], ["Ti", "1d", 0.5, 0.5, 0.5], ["Ti", "2h", 0.5, 0.5, 0.1396], ["Ti", "2h", 0.5, 0.5, 0.3205], ["Co", "2g", 0, 0, 0.2344], ["Co", "2g", 0, 0, 0.4105]]}}, "values": {"formation_energy_eV_per_atom": -0.27, "energy_above_hull_meV_per_atom": 56, "cohesive_energy_eV_per_atom": 4.67, "band_gap_eV": 0.0, "states_at_fermi_level_per_eV_per_atom": 0.54, "unenhanced_sommerfeld_coefficient_mJ_per_K2_per_mol_of_atoms": 1.27, "density_g_per_cm3": 5.68, "volume_Å3_per_atom": 14.6, "magnetic_order": "antiferromagnetic", "kind_of_order_is_decided_in_this_method": false, "net_moment_μB_per_formula_unit": 0.0, "dimensions_of_bonding": 3, "is_polar": false, "nearest_neighbours_Å": {"Ti–Co": 2.56, "Mg–Mg": 2.98}, "neighbours": {"Mg": "4 Mg at 2.98 Å and 8 Ti at 3.07 Å [cuboctahedron]", "Ti1": "8 Co at 2.58 Å and 6 Ti (4 at 2.98 and 2 at 2.99 Å)", "Ti2": "4 Co at 2.61 Å, 5 Ti (4 at 2.98 and 1 at 3.00 Å) and 4 Mg at 3.07 Å", "Ti3": "8 Co (4 at 2.56 and 4 at 2.59 Å) and 6 Ti (4 at 2.98, 1 at 2.99 and 1 at 3.00 Å)", "Co1": "8 Ti (4 at 2.56 and 4 at 2.61 Å) and 5 Co (1 at 2.96 and 4 at 2.98 Å)", "Co2": "8 Ti (4 at 2.58 and 4 at 2.59 Å) and 6 Co (1 at 2.96, 4 at 2.98 and 1 at 2.99 Å)"}, "shortest_distances_of_other_pairs_Å": {"Mg–Co": 3.77}, "lowest_mixture_of_other_formulas": [{"formula": "TiCo", "space_group": "Pm-3m", "share_of_atoms": 0.8, "formation_energy_eV_per_atom": -0.408, "structure_is_from": "the Materials Project"}, {"formula": "Mg", "share_of_atoms": 0.1}, {"formula": "Ti", "share_of_atoms": 0.1}], "energy_above_that_mixture_meV_per_atom": 56}, "notes_on_the_results": {"notes": ["The magnetic order is undecided, since the lowest states are too close to rank with confidence."]}, "run_times": {"relaxation_and_ground_state": ["The learned potential PET-OMat, first guess at the structure, which DFT may not use (10 atoms): 8 s on 4 vCPUs (AMD EPYC).", "r²SCAN single point, 13 runs (10 atoms): from 9 s (64 k-points, spin-polarised) to 36 s (576 k-points, spin-polarised) on 4 vCPUs (AMD EPYC), summing to 5.2 min.", "r²SCAN single point, 18 runs (20 atoms, spin-polarised): from 11 s (196 k-points, light settings) to 51 s (200 k-points, light settings) on 16 vCPUs, summing to 6.9 min.", "r²SCAN relaxation, 5 runs (spin-polarised): from 26 s (10 atoms, 576 k-points, 5 steps) to 5.2 min (20 atoms, 140 k-points, 11 steps) on 16 vCPUs, summing to 8.3 min.", "r²SCAN single point, 8 runs (20 atoms, 196 k-points, spin-polarised, light settings): 24 to 64 s each on 16 vCPUs, summing to 4.4 min.", "r²SCAN single point with band energies (20 atoms, 288 k-points, bands at 128 k-points, spin-polarised): 45 s on 16 vCPUs (AMD EPYC).", "Together these used 5.8 vCPU-hours."]}}